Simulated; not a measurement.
{"formula": "ScIrSi", "space_group": "Pnma", "property": "Bader charges", "method": {"name": "r²SCAN, with Bader's analysis of the density", "program": "our DFT code", "known_error": "In our tests on over 100 crystals, our DFT code's and VASP's mean charges of an element differed by 0.01 e in the median, and by about 0.3 e at most, in perchlorates, where our DFT code's match a calculation with all the electrons."}, "notes": ["A Bader charge is not an oxidation state: in a salt it's usually smaller, and in an alloy it also counts how the atoms share the space.", "Our own script averages the atoms' charges, and gives any maximum of the density on a bond between two like atoms of a non-metal or metalloid to those atoms.", "Electrons between the atoms, as in an electride, count as an atom's unless the density has a maximum there.", "The values leave out spin–orbit coupling."], "structure": {"cell": {"a": 6.472, "b": 4.058, "c": 7.268}, "sites": [["Sc", "4c", 0.0095, 0.25, 0.1867], ["Ir", "4c", 0.1601, 0.25, 0.5602], ["Si", "4c", 0.2904, 0.25, 0.8797]], "relaxed_in": "r²SCAN", "starting_structure": "a calculated one from the Materials Project"}, "values": {"mean_charges_e": {"Sc": 1.63, "Ir": -1.98, "Si": 0.35}, "mean_basin_volumes_Å3": {"Sc": 10.3, "Ir": 24.0, "Si": 13.4}}, "ground_state": {"method": "r²SCAN", "program": "our DFT code", "energy_above_hull_meV_per_atom": 0, "magnetic_order": "none"}, "run_times": {"this_property": ["Our DFT code, r²SCAN single point with Bader charges (12 atoms, 450 k-points): 36 s on 4 vCPUs (AMD EPYC)."]}}